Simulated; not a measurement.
{"property": "XPS core-level shifts at a defect", "host": "zinc-blende GaAs", "formula": "GaAs", "space_group": "F-43m", "defect": "Si on a site of As next to Si on a site of Ga", "symbol": "Si_As–Si_Ga(0)", "charge": 0, "series": ["Core-level shifts of Si in zinc-blende GaAs", "Core-level shifts of the host's atoms around a guest on a site of As next to Si on a site of Ga in zinc-blende GaAs"], "method": "Every value is calculated by DFT, and not measured, in the plane-wave PAW program VASP 6.6.1. The cell has 216 sites, on a lattice from r²SCAN in our DFT code, with one mean-value k-point, a cutoff of 410 eV, a finer grid for the density than usual and the PAW files As_GW, Ga_GW and Si_GW. The start is the lowest state of this charge in an earlier search of many sites, shapes and spins, in r²SCAN and HSE06. Its relaxation is in the meta-GGA r²SCAN, as a closed shell. That state's bonds, charges and core levels are used to choose at most three atoms, within 5.5 Å of the defect. On that structure, r²SCAN, the screened hybrid HSE06 and the GGA PBEsol give each one's binding energy as the difference of two total energies (ΔSCF), without and with a whole core hole. Its electron leaves the cell, the valence electrons relax, and the atoms and the other core electrons are held. The hole has no spin, and there is no spin–orbit coupling. Such an energy holds a constant of the PAW file, so only its shift is given, from a reference in the same supercell. Our own code aligns each cell with the perfect one by its far atoms' core levels, and takes out the potential of a charged defect's images, as Kumagai and Oba's point charges (Phys. Rev. B 89, 195205) in the crystal's calculated static permittivity. Bader charges are from critic2, with the smooth valence density summed in the whole density's basins, so they can differ from all-electron ones. The warm-ups start from neutral atoms' density, which in a charged cell draws a harmless warning from VASP's mixer (BRMIX).", "definitions": "A positive shift is to a higher binding energy. It's that between two peaks of one sample, with one Fermi level, in the limit of few defects. A defect that moves the Fermi level also moves all the peaks together, which isn't counted. A charged defect's own potential is counted, with no screening by free carriers or by a nearby defect of the other sign. The initial-state part is from the Kohn–Sham core level in the ground state, and the screening part is the rest, which is negative where the electrons screen the hole better than at the reference. The final state is the one that an SCF with a closed shell reached, and there are no satellites, widths or intensities. Few atoms lie beside a dilute defect, so a shift doesn't show that its peak could be seen. A small v is a vacancy.", "lab_check": "This method missed its lab check, whose mark was a mean miss of 25%. On 36 shifts of a host's atom with one or two known bonds changed, r²SCAN's mean miss was 0.63 eV, or 56% of the measured shifts' mean size (59% in HSE06 and 52% in PBEsol). Of the 34 that were measured at 0.3 eV or more, it gave 33 the right sign and 1 almost no shift, but it gave the smaller shift of Si–H in silicon the wrong sign. All are lines of O, C, Si, Ge or As, so no metal's line was checked, and none was measured at a lone defect in a bulk crystal. They are of the same bond at a surface, at an interface or in a film, where its strain, screening and charge differ. Our shift was too large in 13 of the 14 where our defect was charged (mostly O–H), and too small in 15 of the 22 where it was neutral. On 6 shifts between two forms of a guest, mostly in heavily doped or implanted samples, r²SCAN's mean miss was 2.55 eV (89%), with every sign right. Most of that miss is from two shifts in SiO₂ between forms of opposite charge, which it made about 2.5 times too large.", "known_error": "In our tests in r²SCAN, a cell about twice as large moved 35 shifts at 16 charged defects by a mean 0.02 eV (1.5% of their mean size) and at most 0.08, and 12 shifts at 6 neutral ones by a mean 0.04 eV (6%) and at most 0.15, at a deep defect in silicon. A cutoff of 600 eV with harder PAW files for the light elements moved 20 shifts by a mean 0.01 eV (0.7%). Like atoms' core levels in the perfect cells differ by up to 0.04 eV, and mostly by under 0.01, so a shift of under 0.1 eV means little. Searching 61 defects again, with three times the random moves, found a lower state at 7 of their 183 stable charges (4%).", "notes": ["With one k-point, atoms that should be alike beside a deep defect in silicon can differ in their places and shifts, and the most shifted of them is the one given. This host's narrow gap probably gives it the same error.", "In our tests on a few gas molecules, the frozen core of this PAW file for Si made Si 2p shifts about 10% larger than all-electron ΔSCF's in PySCF with bonds to F or Cl, and about 20% with bonds to O.", "This PAW file for As freezes the shallow 3d shell that holds the hole, which can put its shifts off, above all beside O or F. "], "lines": [{"line": "Si 2p", "atom": "Si1", "which": "the defect's own Si", "neighbours_in_r²SCAN": "1 Si at 2.34 Å and 3 Ga at 2.40 Å", "Bader_charge_in_r²SCAN_e": 0.08, "against": "the line of Si_Ga(+1) in the same crystal", "note": "With the hole in the reference the far atoms feel only part of the charge that they do of a hole in the perfect crystal (73% in PBEsol). So some charge may have fallen towards that hole, or another final state may lie close by, and this shift is less sure.", "shift_eV": {"r²SCAN": -2.39, "HSE06": -2.42, "PBEsol": -2.13}, "agreement_between_methods": "The three methods agree on the sign. They span 0.29 eV, or 13% of their mean size.", "parts_in_r²SCAN_eV": {"initial_state": -2.36, "screening": -0.03}, "alignment_and_images_included_in_r²SCAN_eV": -0.17, "reference_sites_in_r²SCAN": [{"neighbours": "4 As at 2.39 Å"}]}, {"line": "Si 2p", "atom": "Si2", "which": "the defect's own Si", "neighbours_in_r²SCAN": "1 Si at 2.34 Å and 3 As at 2.40 to 2.41 Å", "Bader_charge_in_r²SCAN_e": 0.75, "against": "the line of Si_Ga(+1) in the same crystal", "note": "With the hole in the reference the far atoms feel only part of the charge that they do of a hole in the perfect crystal (73% in PBEsol). So some charge may have fallen towards that hole, or another final state may lie close by, and this shift is less sure.", "shift_eV": {"r²SCAN": -0.66, "HSE06": -0.66, "PBEsol": -0.6}, "agreement_between_methods": "The three methods agree on the sign. They span 0.06 eV, or 9% of their mean size.", "parts_in_r²SCAN_eV": {"initial_state": -0.69, "screening": 0.03}, "alignment_and_images_included_in_r²SCAN_eV": -0.17, "reference_sites_in_r²SCAN": [{"neighbours": "4 As at 2.39 Å"}]}, {"line": "As 3d", "atom": "As6", "which": "the As whose bonds the defect changes most, or one of several such, which is on or near a site of its own, 2.4 Å from the nearest part of the defect", "neighbours_in_r²SCAN": "1 Si at 2.40 Å and 3 Ga at 2.48 to 2.49 Å", "Bader_charge_in_r²SCAN_e": -0.77, "against": "the line of As in the perfect crystal", "shift_eV": {"r²SCAN": 0.31, "HSE06": 0.32, "PBEsol": 0.27}, "agreement_between_methods": "The three methods agree on the sign. They span 0.05 eV, or 17% of their mean size.", "parts_in_r²SCAN_eV": {"initial_state": 0.32, "screening": -0.01}, "alignment_and_images_included_in_r²SCAN_eV": 0.0, "reference_sites_in_r²SCAN": [{"neighbours": "4 Ga at 2.45 Å", "Bader_charge_e": -0.67}]}], "structure_in_r²SCAN": {"shape": "One Si lies on a 4-fold site of As, with 1 Si at 2.34 Å and 3 Ga at 2.40 Å. One Si lies on a 4-fold site of Ga, with 1 Si at 2.34 Å and 3 As at 2.40 to 2.41 Å. Those two atoms are 2.34 Å apart.", "largest_force_eV_per_Å": 0.02, "triplet_above_the_closed_shell_at_this_structure_and_k_point_eV": 1.52, "nearest_and_most_shifted_atoms": {"columns": "atom, x, y and z (Å from the defect's middle), Bader charge (e), and initial-state shift (eV; As 3d, Ga 2p and Si 2p) from its own site in the perfect crystal, or for one of the defect's own atoms from its reference. The initial-state shifts of Ga are rough here, with the d shell frozen, which has moved them by up to 0.6 eV, or more than their size", "rows": ["Si1 0.676 0.678 0.676 +0.08 -2.36", "Si2 -0.676 -0.678 -0.676 +0.75 -0.69", "Ga3 2.076 2.074 -0.683 +0.51 -0.38", "Ga4 -0.683 2.074 2.076 +0.51 -0.38", "Ga5 2.075 -0.681 2.075 +0.51 -0.37", "As6 0.671 -2.086 -2.086 -0.77 +0.32", "As7 -2.086 -2.086 0.671 -0.77 +0.32", "As8 -2.085 0.670 -2.085 -0.77 +0.31", "Ga9 2.135 -3.522 -0.670 +0.66 +0.09", "Ga10 -0.671 -3.522 2.135 +0.66 +0.09", "Ga11 2.134 -0.670 -3.521 +0.66 +0.09", "Ga12 -3.521 -0.670 2.134 +0.66 +0.09", "Ga13 -0.671 2.134 -3.520 +0.66 +0.09", "Ga14 -3.521 2.135 -0.670 +0.66 +0.09", "As15 0.730 3.556 -2.117 -0.67 -0.06", "As16 -2.118 3.556 0.730 -0.67 -0.06", "Ga17 -0.726 -3.534 -3.534 +0.67 +0.11", "Ga18 -3.534 -3.533 -0.725 +0.67 +0.11"]}, "references": {"Si_Ga(+1)": "One Si lies on a 4-fold site of Ga, with 4 As at 2.39 Å."}, "primitive_cell_Å": ["2.8340 -2.8341 0.0000", "-2.8340 0.0000 -2.8340", "2.8340 2.8341 0.0000"], "supercell_matrix": [[3, 6, 3], [3, 0, 3], [3, 0, -3]], "nearest_image_Å": 17}, "run_times": ["r²SCAN relaxation in VASP, with core levels and a triplet's single point, 2 runs (216 atoms): 977 to 1,169 s each on 16 vCPUs (AMD EPYC).", "r²SCAN relaxation of the perfect cell in VASP, with core levels (216 atoms): 655 s on 16 vCPUs (AMD EPYC).", "r²SCAN single point in VASP, and its Bader charges in critic2, 3 runs (216 atoms): 732 to 1,143 s each on 16 vCPUs (AMD EPYC).", "r²SCAN single points without a core hole and with each, in VASP, from a semilocal warm-up, 3 runs (216 atoms): 717 to 2,119 s each on 16 vCPUs (AMD EPYC, Intel Xeon).", "HSE06 single point without a core hole, in VASP, from a semilocal warm-up, 3 runs (216 atoms): 1,528 to 1,983 s each on 16 vCPUs (AMD EPYC).", "HSE06 single point with a core hole, in VASP, from a semilocal warm-up, 5 runs (216 atoms): 1,725 to 3,062 s each on 16 vCPUs (AMD EPYC, Intel Xeon).", "PBEsol single points without a core hole and with each, in VASP, from a semilocal warm-up, 3 runs (216 atoms): 416 to 840 s each on 16 vCPUs (AMD EPYC, Intel Xeon).", "PBEsol single point without a core hole, in VASP, from a semilocal warm-up (216 atoms): 140 s on 16 vCPUs (Intel Xeon)."]}